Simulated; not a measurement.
{"formula": "YNiAl2", "space_group": "Cmcm", "property": "relaxed structure and ground state", "method": {"name": "optB86b-vdW", "program": "VASP 6.6.1", "in_general": "The crystal is relaxed with density functional theory in VASP, a plane-wave PAW code, using optB86b-vdW, a nonlocal van der Waals functional, with spin. DFT starts from a learned potential's guess (PET-MAD or PET-OMat) where that lies near the starting structure, and from the starting structure too where the guess goes far. A few collinear magnetic orders are tried wherever a moment survives, and the relaxation keeps the starting symmetry unless such an order lowers it. All this is at 0 K, for perfectly ordered crystals, without zero-point energy, spin–orbit coupling or a Hubbard U. VASP gives the energies, forces and stresses, and our own optimiser moves the atoms and the cell, with the stress corrected for the finite cutoff."}, "values": {"volume_Å3_per_atom": 17.65, "density_g_per_cm3": 4.74, "formation_energy_eV_per_atom": -0.671, "band_gap_eV": 0.0, "magnetic_order": "none"}, "structure": {"cell": {"a": 4.034, "b": 10.222, "c": 6.847}, "sites": [["Y", "4c", 0, 0.0601, 0.25], ["Ni", "4c", 0, 0.7839, 0.25], ["Al", "8f", 0, 0.3424, 0.0544]], "relaxed_in": "optB86b-vdW", "starting_structure": "a calculated one from the Materials Project", "before_relaxation": {"space_group": "Cmcm", "cell": {"a": 4.018, "b": 10.292, "c": 6.85}, "sites": [["Y", "4c", 0, 0.0592, 0.25], ["Ni", "4c", 0, 0.7838, 0.25], ["Al", "8f", 0, 0.3381, 0.0557]]}}, "notes_on_the_results": {"notes": ["Relaxed YNiAl₂: space group Cmcm, 8 atoms in the primitive cell, 17.65 Å³ per atom, 4.74 g/cm³", "Neighbours: Y has 3 Ni (1 at 2.82 and 2 at 3.05 Å), 10 Al (4 at 3.07, 2 at 3.18 and 4 at 3.29 Å) and 2 Y at 3.64 Å. Ni has 6 Al (2 at 2.45 and 4 at 2.49 Å) and 3 Y (1 at 2.82 and 2 at 3.05 Å). Al has 3 Ni (1 at 2.45 and 2 at 2.49 Å), 3 Al (1 at 2.68 and 2 at 2.86 Å) and 5 Y (2 at 3.07, 1 at 3.18 and 2 at 3.29 Å).", "Formation energy: −0.671 eV per atom, from hcp Y (space group P6_3/mmc), ferromagnetic fcc Ni (space group Fm-3m) and fcc Al (space group Fm-3m).", "Magnetism: no moments. No lower state came from starting with parallel or opposed spins.", "Band gap (optB86b-vdW): none, so it is a metal. The density of states at the Fermi level, averaged over about 0.1 eV, is 0.43 per eV per atom."]}, "run_times": {"this_calculation": ["VASP, optB86b-vdW single point, 8 runs (8 atoms): from 32 s (162 k-points, light settings) to 2.3 min (162 k-points, spin-polarised, light settings) on 16 vCPUs, summing to 12 min.", "VASP, optB86b-vdW single point, 4 runs (16 atoms, 96 k-points, spin-polarised, light settings): 3.1 to 5.0 min each on 32 vCPUs, summing to 15 min.", "The learned potential PET-OMat, finite-difference Hessian to precondition DFT's relaxation, 2 runs (8 atoms): 8 to 10 s each on 4 vCPUs (AMD EPYC).", "VASP, optB86b-vdW relaxation, 2 runs (8 atoms): 2.5 min (144 k-points, 6 steps) and 13 min (320 k-points, 9 steps) on 16 vCPUs (AMD EPYC).", "VASP, optB86b-vdW single point with band energies (8 atoms, 320 k-points, bands at 160 k-points): 2.5 min on 16 vCPUs (AMD EPYC).", "Together these used 16 vCPU-hours."]}}